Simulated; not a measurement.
{"formula": "CaLaZn4", "space_group": "F-43m", "property": "Bader charges", "method": {"name": "r²SCAN, with Bader's analysis of the density", "program": "our DFT code", "known_error": "In our tests on over 100 crystals, our DFT code's and VASP's mean charges of an element differed by 0.01 e in the median, and by about 0.3 e at most, in perchlorates, where our DFT code's match a calculation with all the electrons."}, "notes": ["A Bader charge is not an oxidation state: in a salt it's usually smaller, and in an alloy it also counts how the atoms share the space.", "Our own script averages the atoms' charges, and gives any maximum of the density on a bond between two like atoms of a non-metal or metalloid to those atoms.", "Electrons between the atoms, as in an electride, count as an atom's unless the density has a maximum there."], "caution": "The crystal's structure or ground state is in some doubt; see the notes after the results.", "structure": {"cell": {"a": 7.873}, "sites": [["Ca", "4a", 0, 0, 0], ["La", "4c", 0.25, 0.25, 0.25], ["Zn", "16e", 0.6244, 0.6244, 0.6244]], "relaxed_in": "r²SCAN", "starting_structure": "a calculated one from the Alexandria database"}, "values": {"mean_charges_e": {"Ca": 1.28, "La": 1.14, "Zn": -0.6}, "mean_basin_volumes_Å3": {"Ca": 14.3, "La": 24.3, "Zn": 20.9}}, "ground_state": {"method": "r²SCAN", "program": "our DFT code", "energy_above_hull_meV_per_atom": 52, "magnetic_order": "none"}, "notes_on_the_results": {"notes": ["The remaining notes are on the crystal's structure and ground state.", "Another structure of this formula, one from OQMD in space group Imm2, lies 52 meV per atom below the crystal."]}, "run_times": {"this_property": ["Our DFT code, r²SCAN single point with Bader charges (6 atoms, 9×9×9 k-mesh): 8 s on 4 vCPUs (Intel Xeon)."]}}